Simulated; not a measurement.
{"formula": "Ba4IrAg", "space_group": "C2/c", "property": "Mössbauer parameters", "of": {"nucleus": "193Ir"}, "method": {"name": "r²SCAN", "program": "dft", "known_error": "These runs use's own PAW data, which differ from the ground state's."}, "notes": ["Spin–orbit coupling is left out, which can move the gradients at and beside Ir. In our tests it moved some heavy elements' by next to nothing, and Bi's in Bi₂Se₃ by over half."], "structure": {"cell": {"a": 10.238, "b": 16.432, "c": 7.79, "beta": 128.11}, "sites": [["Ba", "8f", 0.166, 0.2112, 0.174], ["Ba", "8f", 0.2359, 0.0354, 0.7287], ["Ir", "4e", 0, 0.0901, 0.25], ["Ag", "4e", 0, 0.6262, 0.25]], "relaxed_in": "r²SCAN", "starting_structure": "a calculated one from the Alexandria database"}, "values": {"sites": {"Ir": {"isomer_shift_mm_per_s": 2.95, "quadrupole_splitting_mm_per_s": 0.99, "Vzz_1e21_V_per_m2": 6.27, "asymmetry": 0.41, "Vzz_axis": "at 46° to its shortest bond (to Ba)"}}}, "ground_state": {"method": "r²SCAN", "program": "dft", "energy_above_hull_meV_per_atom": 38, "magnetic_order": "none"}, "notes_on_the_results": {"notes": ["The parameters are for atoms at rest. Velocities are for the γ ray of 73 keV. The splitting has the sign of eQVzz, for the ground level's tabulated quadrupole moment Q of +751 mb (Stone, IAEA, INDC(NDS)-0833, 2021).", "By Löwdin's projections in the DFT code, Ir's d orbitals hold 8.33 electrons, and dxy + dx²−y² − (dxz + dyz)/2 − dz² is 0.00, with z along the axis of Vzz. These counts move charge from anions to cations, so they compare only between sites with like neighbours, and to about 0.03 electron. A positive imbalance makes Vzz more positive, but uneven p orbitals, which aren't counted, often outweigh it.", "The isomer shift is against Ir metal, from the density at the nucleus by a straight line that is fitted to the measured shifts of 7 sites. So few sites make the known error itself unsure, and five of them are complex ions, which we calculated in salts of our own choice."]}, "run_times": {"this_property": ["r²SCAN single point with electric field gradients (12 atoms, 384 k-points): 1.9 min on 4 vCPUs (Intel Xeon).", "r²SCAN single point with electric field gradients on a coarser k-mesh as a check (12 atoms, 168 k-points): 79 s on 4 vCPUs (Intel Xeon).", "r²SCAN single point (12 atoms, 168 k-points): 26 s on 16 vCPUs (AMD EPYC).", "Together these used 20 vCPU-minutes."]}}